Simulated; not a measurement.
{"formula": "MnV5O12", "space_group": "C2", "property": "dielectric response", "method": {"name": "r²SCAN+U (U = 1.7 eV on Mn and 1 eV on V) finite displacements for the vibrations and the Born charges, by forces and Berry phases, and HSE06 perturbation theory for the electronic permittivity, at 0 K, in its magnetic order", "program": "dft", "known_error": "In our tests of this method on magnetic insulators in which HSE06 gave a value, most of them with a U, the electronic permittivity was typically 5% from the measured one (12 crystals, whose mean errors reached 10%), and the static one typically 7% (15, many measured at room temperature, whose mean errors reached 21%)."}, "notes": ["Perturbation theory here doesn't take r²SCAN with spin, so the electronic permittivity is HSE06's, on the same structure.", "The indices and the reflectance, at normal incidence, hold well below the gap and above the vibrations, and the polarisability is by Clausius and Mossotti's relation. A single permittivity is a mean over directions, and the single index and the reflectance follow from the mean electronic permittivity. The principal indices are listed lowest first, and the birefringence is their spread.", "Tensors have x along a and y in the plane of a and b, and a Born tensor is that of the atom at its site's listed position, with a row for each direction of the field. An element's sites are numbered in the structure's order.", "The listed frequencies are harmonic, at Γ and transverse, with each degenerate set given once. Stability away from Γ wasn't calculated.", "The static permittivity is for a cell that keeps its shape, so it leaves out any part from a piezoelectric strain.", "The remaining notes are on the crystal's structure and ground state.", "In our tests on oxides, the gap in r²SCAN with a U missed measured ones by 0.5 eV on average, and was about as often too wide as too narrow.", "r²SCAN+U can choose the wrong magnetic order, or give one to a crystal that really has none."], "caution": "Some of these results are doubtful; see the notes after them.", "structure": {"cell": {"a": 10.031, "b": 9.048, "c": 5.798, "beta": 110.53}, "sites": [["Mn", "2a", 0, -0.0004, 0], ["V", "2b", 0, 0.8233, 0.5], ["V", "4c", 0.2002, 0.4991, 0.4878], ["V", "4c", 0.2039, 0.3204, 0.9957], ["O", "4c", 0.1157, 0.8369, 0.8742], ["O", "4c", 0.1185, 0.9878, 0.4044], ["O", "4c", 0.134, 0.4177, 0.1924], ["O", "4c", 0.1391, 0.671, 0.4728], ["O", "4c", 0.1432, 0.3972, 0.6974], ["O", "4c", 0.1539, 0.1462, 0.9825]], "relaxed_in": "r²SCAN+U (U = 1.7 eV on Mn and 1 eV on V)", "starting_structure": "a calculated one from the Alexandria database"}, "values": {"static_permittivity": 11.6, "electronic_permittivity": 6.73, "ionic_permittivity": 4.86, "refractive_index": 2.59, "principal_refractive_indices": [2.325, 2.644, 2.79], "birefringence": 0.465, "reflectance_below_the_gap": 0.197, "electronic_polarisability_Å3_per_formula_unit": 38.6, "static_permittivity_tensor": [[11.4, 0, -0.2], [0, 10.5, 0], [-0.2, 0, 12.9]], "electronic_permittivity_tensor": [[7.73, 0, 0.35], [0, 6.99, 0], [0.35, 0, 5.46]], "born_charges_e": [{"site": "Mn", "mean": 2.76, "tensor": [[3.13, 0, 0.51], [0, 2.76, 0], [0.17, 0, 2.4]]}, {"site": "V1", "mean": 0.73, "tensor": [[-0.3, 0, -0.05], [0, 0.99, 0], [0.19, 0, 1.51]]}, {"site": "V2", "mean": 4.07, "tensor": [[3.61, -0.19, -1.18], [-0.19, 3.04, 0.41], [-0.85, -0.7, 5.55]]}, {"site": "V3", "mean": 4.33, "tensor": [[3.71, 0.26, -1.05], [-0.18, 4.18, 0.32], [-0.54, 0.24, 5.11]]}, {"site": "O1", "mean": -1.47, "tensor": [[-2.39, 0.09, -0.12], [0.25, -1.09, 0.25], [-0.6, -0.11, -0.93]]}, {"site": "O2", "mean": -1.66, "tensor": [[-2.72, -0.1, -0.98], [-1.21, -0.94, 0.03], [-0.59, -0.12, -1.32]]}, {"site": "O3", "mean": -2.27, "tensor": [[-1.52, 1.26, 2.05], [0.73, -1.63, -2.01], [1.01, -1.76, -3.66]]}, {"site": "O4", "mean": -0.72, "tensor": [[0.14, 0.33, 0.21], [-0.94, -1.31, -0.06], [0.23, 0.35, -0.99]]}, {"site": "O5", "mean": -2.45, "tensor": [[-0.97, -0.6, 0.71], [-0.6, -1.31, 1.67], [1.42, 2.54, -5.07]]}, {"site": "O6", "mean": -1.58, "tensor": [[-1.27, -1.53, 0.12], [-0.8, -2.81, -0.07], [-0.26, -0.82, -0.64]]}], "infrared_active_frequencies_cm-1": [73, 84, 90, 117, 122, 138, 141, 149, 168, 168, 185, 194, 201, 210, 218, 232, 235, 247, 263, 280, 281, 287, 297, 303, 316, 321, 327, 332, 339, 352, 361, 376, 380, 385, 401, 481, 531, 593, 596, 666, 673, 739, 759, 785, 807, 834, 835, 854, 864, 916, 926], "permittivity_that_each_adds": [0.2, 0.28, 0.02, 0.22, 0.08, 0.11, 0.0, 0.42, 0.13, 0.0, 0.03, 0.0, 0.0, 0.03, 0.03, 0.04, 0.0, 0.05, 0.07, 0.01, 0.12, 0.09, 0.0, 0.21, 0.0, 0.04, 0.16, 0.02, 0.11, 0.01, 0.04, 0.07, 0.0, 0.01, 0.06, 0.01, 0.0, 0.03, 0.0, 1.41, 0.01, 0.31, 0.02, 0.01, 0.0, 0.2, 0.01, 0.02, 0.02, 0.1, 0.05], "other_optical_frequencies_cm-1": [], "highest_polar_longitudinal_frequency_cm-1": 946}, "ground_state": {"method": "r²SCAN+U", "program": "dft", "energy_above_hull_meV_per_atom": 40, "magnetic_order": "ferromagnetic"}, "notes_on_the_results": {"notes": ["Of the 4.86 that the ions add to the mean permittivity, 1.41 comes from the vibration at 666 cm⁻¹ (kinetic energy 80% O and 20% V) and 0.42 from that at 149 cm⁻¹ (66% Mn, 20% O and 14% V). The lowest vibration that adds 0.1 or more is at 73 cm⁻¹ (58% O and 40% V), and adds 0.20. The polar vibrations' mean frequency, weighted by what each adds and taken over inverse squares, is 181 cm⁻¹.", "The lowest optical vibration's kinetic energy is 58% O and 40% V, and the highest one's 74% O and 26% V.", "Where the gap without exact exchange is narrow or closed, as it is here, HSE06's electronic permittivity can be far off.", "For comparison, the crystal was relaxed again and calculated wholly in PBEsol, with a U of 3.9 eV on Mn and 2.4 eV on V. Its volume there is 0.3% larger. Its gap on the k-mesh is then 0.33 eV. That gives a mean electronic permittivity of 9.48 and a static one of 14.7, with the lowest vibration at 66 cm⁻¹. That relaxation, and any run in PBEsol with phonons or Berry phases, count in this record's times, but not in its values."]}, "run_times": {"this_property": ["r²SCAN+U finite-difference Γ-point phonons with their ground state (18 atoms, 168 k-points, spin-polarised): 39 min on 16 vCPUs (Intel Xeon).", "r²SCAN+U single point with Berry-phase polarisation, 55 runs (18 atoms, 252 k-points, spin-polarised): 35 s to 2.2 min each on 16 vCPUs (Intel Xeon), summing to 86 min.", "HSE06 single point (18 atoms, 36 k-points, spin-polarised): 11 min on 16 vCPUs (Intel Xeon).", "HSE06 DFPT permittivity and Born charges with their ground state (18 atoms, 36 k-points, further k-points of its own for the field's response, spin-polarised): 12 min on 32 vCPUs (Intel Xeon).", "PBEsol+U single point, 8 runs (18 atoms, spin-polarised): from 15 s (24 k-points, light settings) to 53 s (36 k-points) on 4 vCPUs (Intel Xeon), summing to 4.1 min.", "PBEsol+U single point, 2 runs (18 atoms, spin-polarised): 25 s (168 k-points) and 27 s (192 k-points) on 16 vCPUs (Intel Xeon).", "PBEsol+U search for the lowest filling of the orbitals, 2 runs (18 atoms, 12 k-points, spin-polarised, light settings): 21 s to 3.0 min each on 4 vCPUs (Intel Xeon).", "PBEsol+U relaxation (18 atoms, 75 k-points, spin-polarised, 6 steps): 36 s on 16 vCPUs (Intel Xeon).", "PBEsol+U single point with band energies, 3 runs (18 atoms, 168 k-points, spin-polarised): from 37 s (bands at 25 k-points) to 50 s (bands at 170 k-points) on 16 vCPUs (Intel Xeon), summing to 2.1 min.", "PBEsol+U DFPT Γ-point phonons, permittivity and Born charges with their ground state (18 atoms, 168 k-points, further k-points of its own for the field's response, spin-polarised): 8.8 min on 16 vCPUs (Intel Xeon).", "Together these used 47 vCPU-hours."]}}